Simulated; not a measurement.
{"formula": "Lu4Hf3O12", "space_group": "P-1", "property": "point defect", "of": {"defect": "O vacancy", "site": ["O", "2i", 0.1721, 0.4267, 0.5736]}, "method": {"name": "HSE06 supercell at one k-point, with the atoms held where r²SCAN left them after a search in PBEsol, and corrected for its size", "program": "VASP 6.6.1, with our DFT code for the band gap and the permittivities, and pydefect 0.10.1 for the correction", "known_error": "Seven anion vacancies' levels were 0.5 eV from measured ones on average."}, "notes": ["The remaining notes are on the crystal's structure and ground state.", "The gap in r²SCAN is typically 20 to 30% too narrow, by our tests.", "With spin–orbit coupling a gap in r²SCAN is usually too narrow, so it needn't be nearer the real one than the gap without."], "caution": "Some of these results are doubtful; see the notes after them.", "structure": {"cell": {"a": 6.237, "b": 6.259, "c": 6.438, "alpha": 99.86, "beta": 98.75, "gamma": 99.48}, "sites": [["Lu", "2i", 0.3063, 0.1349, 0.6112], ["Lu", "2i", 0.3882, 0.6986, 0.8662], ["Hf", "1a", 0, 0, 0], ["Hf", "2i", 0.1509, 0.6039, 0.3291], ["O", "2i", 0.0284, 0.6771, 0.8864], ["O", "2i", 0.0822, 0.9185, 0.3075], ["O", "2i", 0.1721, 0.4267, 0.5736], ["O", "2i", 0.3157, 0.0699, 0.941], ["O", "2i", 0.4142, 0.5812, 0.1787], ["O", "2i", 0.4149, 0.8116, 0.5681]], "relaxed_in": "r²SCAN", "starting_structure": "a guess, made by putting other elements into another crystal's structure, and relaxing or resizing it with learned potentials"}, "values": {"host_band_gap_eV": 6.2, "stable_charges": null, "transition_levels": [{"charges": "+2/+1", "above_valence_band_eV": 3.89, "below_conduction_band_eV": 2.31}, {"charges": "+1/0", "above_valence_band_eV": 4.17, "below_conduction_band_eV": 2.03}, {"charges": "0/-2", "above_valence_band_eV": null, "below_conduction_band_eV": null}]}, "ground_state": {"method": "r²SCAN", "program": "our DFT code", "energy_above_hull_meV_per_atom": 0, "magnetic_order": "none"}, "notes_on_the_results": {"notes": ["Charges from +2 to −4 were calculated, in a supercell of 76 atoms whose images lie 9.5 Å apart. There, at one mean-value k-point, away from Γ, VASP relaxed 20 defect structures with PBEsol, and then, with r²SCAN, the best at each charge that the defect held. A relaxation stops, often at its first step in the second functional, once it is predicted to gain under 4 meV more in the first or 8 meV in the second, and that gain is counted. One that runs out of steps may have up to 50 meV left. The size correction (after Kumagai and Oba) uses a static permittivity of 16.2 to 19.9 by axis. Of three sites it is on the one that is lowest at a charge of +2, by 0.26 and 0.45 eV in PBEsol. Its other charges were started only there, and on another site its levels may differ. Of the six sites that O has, only three were calculated.", "VASP then ran HSE06 on seven of the defect's structures and on the perfect cell, with the atoms held. Those are the states that were stable in r²SCAN or might become so, and the hybrid hasn't tested any other charge. The valence-band top is the perfect cell's highest level, moved by r²SCAN's step from its k-point to the true top, and the gap of 6.2 eV is HSE06's by our DFT code. These values leave out spin–orbit coupling, which narrows the ground state's gap by 0.15 eV.", "The study in r²SCAN has these doubts. At a charge of −2, but for the move of the conduction-band bottom to HSE06's, electrons are bound hardly more deeply than in the perfect crystal, if at all, and may lie on the host. So that charge isn't counted. A charge more negative than −2 would be unusual for this defect, and isn't counted. Whether a charge more negative than 0 is stable isn't known, since that turns on an energy that this method can't give. The hybrid ran only on its structures, so a level beside a charge of −2 and −3 isn't settled here either.", "As the Fermi level rises through the gap, the defect's charge seems to go from +2 to +1, then 0, then −2, then −3, then −4. (+2/+1) lies 3.89 eV above the valence-band top and 2.31 eV below the conduction-band bottom. (+1/0) lies 4.17 eV above the valence-band top and 2.03 eV below the conduction-band bottom. (0/−2) isn't settled, and came out 5.42 eV above the valence-band top and 0.78 eV below the conduction-band bottom. It takes more than one electron at once, but there the charge −1 lies 0.05 eV higher, so near that a negative U isn't shown. (−2/−3) isn't settled, and came out 5.65 eV above the valence-band top and 0.55 eV below the conduction-band bottom. (−3/−4) isn't settled, and came out 5.82 eV above the valence-band top and 0.38 eV below the conduction-band bottom.", "Counting from the valence-band top, the study from r²SCAN's energies, in the same gap, has (+2/+1) at 3.80 eV; (+1/0) at 4.14 eV; (0/−2) at 5.30 eV; (−2/−3) at 5.53 eV; (−3/−4) at 5.74 eV. Not all of that study's levels are settled.", "At a charge of +2, its 2 nearest Hf (at first 2.08 to 2.19 Å away) move by 0.1 to 0.5 Å outwards, and its 2 nearest Lu (at first 2.17 to 2.37 Å away) move about 0.1 Å outwards. At a charge of +1, with one unpaired electron and 66% of the atoms' spin on two Hf and two Lu, its 2 nearest Hf (at first 2.08 to 2.19 Å away) move by up to 0.4 Å outwards, and its 2 nearest Lu (at first 2.17 to 2.37 Å away) move by under 0.05 Å on average. At a charge of 0, its 2 nearest Hf (at first 2.08 to 2.19 Å away) move by under 0.05 Å on average, and its 2 nearest Lu (at first 2.17 to 2.37 Å away) move by under 0.05 Å on average. At a charge of −2, its 2 nearest Hf (at first 2.08 to 2.19 Å away) move about 0.1 Å inwards, and its 2 nearest Lu (at first 2.17 to 2.37 Å away) move about 0.1 Å inwards. At a charge of −3, with one unpaired electron and 41% of the atoms' spin on one Hf, its 2 nearest Hf (at first 2.08 to 2.19 Å away) move by up to 0.3 Å inwards, and its 2 nearest Lu (at first 2.17 to 2.37 Å away) move about 0.1 Å inwards.", "At a charge of −3 or −4 the defect has more electrons than its kind usually holds. The extra electrons may be trapped on the host's atoms beside it, and no run shows whether they would be lower if trapped far away.", "HSE06 often makes so wide a gap too narrow, by a few tenths of an eV or, in the widest, by over 2 eV, so levels may lie further from one edge or both than is given, and one just inside the true gap may be missed."]}, "run_times": {"this_property": ["Our DFT code, r²SCAN single point (19 atoms, 48 k-points): 23 s on 4 vCPUs (AMD EPYC).", "Our DFT code, HSE06 single point with band energies (19 atoms, 3×3×3 k-mesh, bands at 6 k-points): 2.7 min on 16 vCPUs (AMD EPYC).", "Our DFT code, r²SCAN single point with band energies (19 atoms, 100 k-points, bands at 4 k-points): 15 s on 16 vCPUs (AMD EPYC).", "Our DFT code, r²SCAN DFPT Γ-point phonons, permittivity and Born charges with their ground state (19 atoms, 48 k-points, further k-points of its own for the field's response): 81 s on 16 vCPUs (AMD EPYC).", "pydefect, finite-size charge corrections, 30 runs: 2 to 4 s each on 4 vCPUs (AMD EPYC), summing to 74 s.", "Its runs, timed or not, include those on the perfect crystal, and the semilocal search for the defect's structures."]}}